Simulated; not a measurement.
{"formula": "Li4U3NpS8", "space_group": "R-3m", "property": "magnetic ground state among collinear orders", "method": {"name": "r²SCAN", "program": "dft", "known_error": "On compounds of Ce, Yb and the actinides in our tests, it told rightly whether a magnet has a net moment or is an antiferromagnet in 29 of 41, and gave moments to 30 of 43 that have no magnetic order."}, "notes": ["The moments are spins alone, and a site's is that within a sphere whose radius is about 0.4 of its atom's shortest bond.", "The values with spin–orbit coupling rest on a further run, with no atom moved and the spins started along c. All the others leave it out. A small change in an actinide's spin doesn't show that the coupling matters little.", "The polarisation is averaged over about 0.1 eV.", "A partly filled 5f shell has several states in r²SCAN, and a calculation can end in one that is up to 0.1 eV per atom above the lowest, with another gap and another ranking of the magnetic orders.", "The moments on uranium and neptunium are the spins alone, without the orbital moment, which opposes the spin and is usually as large or larger. The real moments on uranium and neptunium, and their order, may be quite different, or they may vanish.", "The fillings of the 5f orbitals in these states weren't compared, so some of the difference between them may not be a coupling of the spins.", "r²SCAN can give a metal moments that are too large, or that the real one lacks, and can choose the wrong order."], "caution": "Some of these results are doubtful; see the notes after them.", "values": {"magnetic_order": "ferromagnetic", "kind_of_order_is_decided_in_this_method": true, "net_moment_μB_per_formula_unit": 13.0, "magnetisation_T": 0.44, "site_moments_μB": {"U": 2.47, "Np": 3.63}, "spin_polarisation_at_fermi_level_percent": 100, "whole_band_gap_of_the_insulating_spin_eV": 3.01, "with_spin_orbit": {"sizes_of_spin_moments_μB": {"U": 2.32, "Np": 3.5}, "net_spin_moment_μB_per_formula_unit": 12.54}, "without_it_on_the_same_k_points": {"sizes_of_spin_moments_μB": {"U": 2.47, "Np": 3.63}, "net_spin_moment_μB_per_formula_unit": 13.0}}, "structure": {"cell": {"a": 7.924, "c": 18.786}, "sites": [["Li", "3a", 0, 0, 0], ["Li", "9e", 0.5, 0, 0], ["U", "9d", 0.5, 0, 0.5], ["Np", "3b", 0, 0, 0.5], ["S", "6c", 0, 0, 0.253], ["S", "18h", 0.166, 0.834, 0.0808]], "relaxed_in": "r²SCAN", "starting_structure": "a calculated one from the Alexandria database"}, "ground_state": {"method": "r²SCAN", "program": "dft", "energy_above_hull_meV_per_atom": 43}, "notes_on_the_results": {"notes": ["By their coarse meshes of k-points, the list's energies can be several meV off.", "This is the lowest state found from 12 collinear starts. The list's distances and energies, per U or Np atom, are from rougher runs with fewer k-points, on the structure relaxed from parallel spins. With the full k-points, the best other state lies 53 meV per U or Np atom higher. The list leaves out further states, from +48 up.", "The list's differences are far larger than the final runs', so its states probably have other fillings of the orbitals, and those differences aren't couplings of the spins.", "It is a half-metal, with its gap in the minority spin. r²SCAN puts the filled 5f levels of uranium and neptunium too high and the empty ones too low, which can close a gap, and then makes its magnetic order and spin polarisation unreliable.", "The ground state's bands, in r²SCAN, touch or overlap only slightly, and that functional can close a real gap.", "Spin–orbit coupling takes the ground state's density of states at the Fermi level from 0.16 to 0.38 per eV per atom."]}}